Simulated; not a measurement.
{"formula": "Cs2CeI4Br2", "space_group": "C2/m", "property": "lattice thermal conductivity", "of": {"temperature_K": 300}, "method": {"name": "harmonic phonons by finite displacements in r²SCAN+rVV10", "program": "Our DFT code for the forces and phonopy 4.13 for the interpolation, with our own scripts for the force constants and sums", "known_error": "In our tests of r²SCAN, 11 of 136 crystals with a measured structure had an imaginary mode, and in 7 crystals whose lowest mode was at 20i to 73i cm⁻¹, VASP's lay within 9 cm⁻¹ of it."}, "notes": ["The values leave out spin–orbit coupling.", "The remaining notes are on the crystal's structure and ground state.", "r²SCAN leaves the 4f electron of trivalent Ce at the Fermi level, which can make an insulator a metal. A partly filled 4f shell has several states in r²SCAN, and a calculation can end in one that is up to 0.1 eV per atom above the lowest.", "With spin–orbit coupling a gap in r²SCAN+rVV10 is usually too narrow, so it needn't be nearer the real one than the gap without."], "caution": "Some of these results are doubtful; see the notes after them.", "values": {"conductivity_W_per_m_K": null}, "structure": {"cell": {"a": 13.933, "b": 8.29, "c": 8.487, "beta": 127.98}, "sites": [["Cs", "4i", 0.2485, 0, 0.7732], ["Ce", "2a", 0, 0, 0], ["I", "8j", 0.0229, 0.2552, 0.2756], ["Br", "4i", 0.2492, 0, 0.2106]], "relaxed_in": "r²SCAN+rVV10", "starting_structure": "a calculated one, made by putting other elements into a structure from the Materials Project or the Crystallography Open Database and relaxing it with the learned potential PET-OMat"}, "ground_state": {"method": "r²SCAN+rVV10", "program": "our DFT code", "energy_above_hull_meV_per_atom": 7, "magnetic_order": "none"}, "notes_on_the_results": {"notes": ["No conductivity was calculated, since the Boltzmann equation needs every phonon to be real.", "There are imaginary modes at 1 of the 6 wavevectors that were calculated. The lowest calculated mode is 15i cm⁻¹ at Γ. It has 47% of its kinetic energy on I, 33% on Br and 20% on Cs. Br moves furthest. So the crystal would probably distort at 0 K, unless zero-point motion prevents it. Heat can make such a structure stable, which harmonic phonons can't show.", "The remaining notes are on the crystal's structure and ground state.", "At its size, the gap in r²SCAN+rVV10 is typically 20 to 40% too narrow, by our tests, and can be under half the real one.", "Its Ce comes out tetravalent, with no moment, which is doubtful in a compound without N, O, F or Cl: in our tests Ce was trivalent in all 30 such compounds that had a gap and a measured structure, though most of their formulas ask for that. So the real crystal, if it exists, may have moments on Ce, and then a narrower gap or none, whatever the method's usual error."]}, "run_times": {"this_property": ["Our DFT code, r²SCAN+rVV10 single point, 76 runs: from 13 s (9 atoms, 192 k-points) to 1.8 min (18 atoms, 96 k-points) on 16 vCPUs, summing to 70 min.", "Our DFT code, r²SCAN DFPT permittivity and Born charges with their ground state (9 atoms, 4×4×4 k-mesh, 4×4×4 k-mesh for the field's response in a reduced basis, 6×6×6 k-mesh for the sum of the electric susceptibility): 2.0 min on 16 vCPUs (AMD EPYC).", "phonopy, phonon spectrum and thermal properties from given force constants (9 atoms): 2 s on 4 vCPUs (AMD EPYC).", "phonopy, phonon density of states from given force constants (9 atoms): 1 s on 4 vCPUs (AMD EPYC).", "Together these used 19 vCPU-hours."]}}